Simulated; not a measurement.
{"formula": "BaRhIn", "space_group": "P2_13", "property": "plasma frequency and Fermi velocity", "method": {"name": "r²SCAN", "program": "The DFT code and BoltzTraP2 26.3.1", "known_error": "In our tests on 28 metals, its plasma frequencies missed the measured ones by 13% in the median and were mostly too high, most of all in the magnets Fe and FeSn, at 1.7 and 2.6 times the measured."}, "notes": ["BoltzTraP2 interpolated the bands from 238 irreducible k-points. The sums over the Fermi surface are at 300 K, without spin–orbit coupling. The plasma frequency is Drude's, unscreened. All electrons are taken to have one mean free path λ, which isn't calculated. Correlations that make electrons heavier are left out."], "structure": {"cell": {"a": 7.111}, "sites": [["Ba", "4a", 0.0786, 0.0786, 0.0786], ["Rh", "4a", 0.8175, 0.8175, 0.8175], ["In", "4a", 0.4086, 0.4086, 0.4086]], "relaxed_in": "r²SCAN", "starting_structure": "a calculated one from the Alexandria database"}, "values": {"plasma_frequency_eV": 1.99, "rms_fermi_velocity_1e5_m_per_s": 2.87, "resistivity_times_mean_free_path_1e-16_ohm_m2": 37.8}, "ground_state": {"method": "r²SCAN", "program": "dft", "energy_above_hull_meV_per_atom": 33, "magnetic_order": "none"}, "notes_on_the_results": {"notes": ["On their own k-mesh, these sums have 0.55 states per eV and atom at the Fermi level.", "The remaining notes are on the crystal's structure and ground state.", "The crystal lies 33 meV per atom above another structure of this formula, one from Alexandria in space group P2_1/c."]}, "run_times": {"this_property": ["r²SCAN single point with band energies (12 atoms, 128 k-points, bands at 22 k-points): 33 s on 4 vCPUs (Intel Xeon).", "r²SCAN single point with band energies, 6 runs (12 atoms, 128 k-points): from 15 s (bands at 238 k-points) to 88 s (bands at 320 k-points) on 16 vCPUs, summing to 4.7 min.", "BoltzTraP2, band interpolation and Boltzmann transport, 4 runs (12 atoms, 6 bands): from 2 s (90 irreducible k-points) to 3 s (48 irreducible k-points) on 4 vCPUs (AMD EPYC), summing to 10 s.", "Together these used 79 vCPU-minutes."]}}